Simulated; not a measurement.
{"material": "amorphous Sb₄₆Se₅₄", "nominal_atomic_percent": {"Sb": 46.0, "Se": 54.0}, "how_its_cells_were_made": "A learned potential (a NEP) cooled 6 melts of about 100 atoms (starting temperature 1200 K) at 0.7 to 2.1 K/ps, under 0.3 GPa, and another, PET-MAD, annealed them. VASP, in r²SCAN+rVV10 without spin, then relaxed each glass's atoms and volume at 0 K. The melts were cooled under a load, which was chosen to bring six trial glasses near their measured densities. So fast a quench leaves more disorder than a real glass has, and the composition may really crystallise or unmix.", "cell": "Number 6 of 6. One cell's values scatter about the glass's.", "atoms_in_the_cell": {"Sb": 46, "Se": 54}, "structure": {"method": "A learned potential's quench, last relaxed in r²SCAN+rVV10 by our DFT code.", "cubic_cell_side_angstrom": 14.54, "positions_angstrom": {"Sb": [[12.15, 5.67, 9.13], [9.99, 13.59, 0.65], [11.42, 8.53, 11.73], [6.77, 6.54, 14.19], [10.56, 4.56, 12.54], [13.49, 10.97, 1.15], [3.81, 4.84, 11.29], [5.25, 14.34, 0.42], [13.28, 6.09, 14.21], [12.81, 0.21, 12.64], [3.45, 5.54, 7.44], [3.03, 10.73, 0.76], [8.88, 0.03, 6.2], [2.72, 4.34, 0.63], [9.53, 5.05, 2.26], [1.67, 0.94, 13.83], [3.24, 14.06, 4.19], [4.33, 11.66, 10.81], [12.79, 2.52, 1.61], [12.13, 3.13, 10.49], [11.22, 3.26, 5.79], [6.15, 9.52, 8.38], [4.77, 6.17, 3.49], [13.93, 0.09, 4.02], [3.01, 10.27, 8.63], [11.84, 12.31, 9.9], [6.43, 10.31, 13.36], [0.03, 12.77, 8.85], [7.79, 2.29, 14.06], [5.91, 1.54, 10.6], [7.45, 7.12, 5.07], [1.47, 10.54, 4.3], [14.04, 9.01, 7.82], [1.12, 4.43, 10.26], [7.58, 14.46, 12.33], [7.28, 4.52, 6.33], [9.47, 2.53, 9.51], [13.96, 6.68, 4.9], [9.64, 9.86, 1.57], [5.19, 13.69, 7.53], [0.88, 7.52, 1.23], [1.29, 2.9, 6.13], [8.66, 8.54, 7.29], [6.02, 13.15, 4.0], [8.79, 10.74, 5.44], [6.08, 7.64, 10.6]], "Se": [[11.62, 9.75, 9.4], [6.21, 8.75, 0.93], [10.06, 6.71, 10.43], [4.13, 1.08, 6.08], [2.81, 12.33, 7.11], [9.08, 11.34, 13.98], [14.26, 0.84, 6.46], [3.17, 13.39, 13.53], [10.21, 5.01, 7.45], [10.38, 2.48, 14.27], [2.26, 5.12, 3.07], [5.2, 4.46, 9.1], [2.78, 6.7, 14.14], [0.92, 10.83, 10.28], [8.81, 3.11, 4.7], [4.31, 9.06, 11.9], [12.62, 12.16, 12.38], [2.14, 6.74, 9.4], [4.05, 14.42, 9.76], [6.12, 4.86, 1.62], [13.69, 11.37, 6.79], [11.5, 0.96, 3.4], [1.38, 8.09, 5.87], [5.13, 4.01, 4.91], [1.56, 12.34, 2.11], [6.79, 11.62, 10.05], [12.15, 4.91, 2.62], [0.6, 0.7, 11.49], [14.11, 4.81, 6.79], [14.03, 14.38, 0.37], [8.0, 8.71, 12.05], [3.18, 9.15, 2.85], [4.85, 7.52, 6.62], [11.86, 8.92, 0.61], [10.75, 12.05, 2.63], [9.84, 7.02, 3.94], [9.68, 0.27, 10.88], [10.9, 1.16, 7.52], [0.27, 3.93, 14.12], [8.08, 4.01, 11.84], [9.34, 6.71, 0.14], [9.23, 12.32, 7.45], [8.1, 0.37, 1.73], [2.0, 2.62, 8.64], [0.72, 9.6, 14.15], [4.02, 1.16, 2.26], [0.48, 2.24, 3.06], [13.74, 9.67, 3.37], [13.66, 7.17, 11.74], [12.18, 8.0, 6.27], [4.42, 2.5, 12.52], [6.17, 10.84, 5.13], [7.22, 1.12, 7.81], [5.61, 12.08, 1.64]]}}, "density": {"method": "The volume that VASP's r²SCAN+rVV10 gave after the learned potential's quench.", "known_error": "It was about 4% under the measured density in 32 chalcogenide glasses and films.", "g_per_cm3": 5.33}, "thermal_conductivity": {"method": "Calculated by the harmonic theory of Allen and Feldman, in r²SCAN+rVV10 without spin, by our plane-wave PAW DFT code. That relaxed the cell's atoms again at its volume, to 0.003 eV/Å, and found its force constants by perturbation theory, at 300 eV and Γ. They were interpolated to 4×4×4 wavevectors, with the long-ranged forces of the Born charges. A mode's diffusivity sums its couplings to the others by the heat flux, and we gave that sum's delta function a Gaussian's standard deviation of 0.32 meV, which is four spacings of the lower half of the modes. The modes have Bose–Einstein statistics, and the structure is frozen at every temperature. Anharmonicity, the long free paths of sound waves, any electrons' heat and a film's interfaces are left out.", "known_error": "It usually reads low, and it failed its check on changes. For about 35 chalcogenide glasses and films at room temperature, it gave a median of about 0.75 of the measured value, and 0.6 to 1.15 for eight in ten. Most bulk selenides read about 0.7, as did Ge₂Sb₂Te₅, the best-measured film, while one laboratory's films and two Te-rich glasses mostly read high. It followed the changes among bulk Ge–Ga–Se glasses, but among like tellurides it did worse than assuming none. Other temperatures are unchecked, and many such glasses soften or crystallise below 600 K.", "at_300_k_w_per_m_k": 0.166, "along_x_y_and_z_at_300_k_w_per_m_k": [0.161, 0.166, 0.172], "by_temperature_w_per_m_k": {"100 K": 0.149, "150 K": 0.159, "200 K": 0.163, "250 K": 0.165, "300 K": 0.166, "400 K": 0.168, "500 K": 0.168, "600 K": 0.169}}, "dielectric_response": {"method": "Perturbation theory in r²SCAN+rVV10 by our DFT code, on one shifted k-point, with the ions' part from the harmonic modes at Γ. One soft mode can dominate that part in a cell.", "known_error": "These weren't checked against measurements, and defect levels in a quenched cell's gap can inflate them. In 99 chalcogenide cells the electronic constant was a median 6% above that of a method in VASP, and the static one 9%.", "electronic_dielectric_constant": 11.8, "static_dielectric_constant": 27.2, "mean_born_charges_e": {"Sb": 2.55, "Se": -2.17}}, "notes_on_the_results": {"remarks": ["1 of the 6 melts showed Bragg peaks at first, and ended amorphous only when cooled again, faster."]}, "run_times": ["r²SCAN+rVV10 relaxation, perturbation theory with a field and Allen–Feldman sums in our DFT code (100 atoms): 1,181 s on 16 vCPUs (AMD EPYC)."]}